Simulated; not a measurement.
{"subject": "Diffusion of one Pt adatom on bare MgO(100)", "series": ["Adatoms on bare MgO(100), in which the adatom changes", "Pt adatoms on bare faces of compounds and semiconductors, in which the substrate changes"], "substrate": "The cell has Mg₄₈O₄₈ and one adatom, in 11.87 × 11.87 Å at 90°, and is 19.7 Å high. The slab was cut from the bulk crystal, with 3 planes, of which the lowest is held. Its back is bare. Its lattice constants are r²SCAN+rVV10's. The clean slab was relaxed in each semilocal method, also from one random shake, which found nothing lower by over 0.02 eV.", "method": {"r²SCAN+rVV10": "Plane-wave PAW in the DFT code, with a cutoff of 570 eV (the middle of a smooth one), 2 × 2 k-points shifted off Γ, Gaussian smearing of 0.01 eV extrapolated to zero, and a dipole correction. Spin is collinear, with a free moment. Each site and saddle is converged to 0.03 eV/Å on DFT's own forces, and each saddle's DFT curvature along its path is negative or nearly zero, unless a doubt says otherwise. Forces had an SCF tolerance of 1e-6 eV an atom, which is looser than the default. Each energy had the default, and the program's search for lower electronic states.", "rev-vdW-DF2": "Converged in the same way in the same cell, with a cutoff of 510 eV. r²SCAN+rVV10's points didn't give its barriers, so it had a search of its own, from those paths.", "PBEsol": "Converged in the same way in the same cell, with a cutoff of 510 eV. r²SCAN+rVV10's points didn't give its barriers, so it had a search of its own, from those paths.", "HSE06+D3(BJ)": "Single points on r²SCAN+rVV10's structures, at 510 eV, with the search for lower electronic states. D3 has its published weights, under which its coefficients can jump along a path, so the barriers are HSE06's without it. Only each route's highest saddle was repeated.", "search": "The learned potential PET-MAD-S v1.6.0 and then PET-OMat-S v1.0.0, corrected to this case's 44 r²SCAN+rVV10 points, proposed the structures. From 6 unlike places it found 2 sites and traced 2 paths between sites. Exchange with the surface's atoms isn't covered. Every energy here is DFT's, but which sites a saddle joins, and the stability of each point in other directions, rest on that corrected potential. Routes that stop at a minimum beneath the surface weren't sought.", "left_out": "The energies have no zero-point or thermal part, and no spin–orbit coupling. The cell is neutral, and the surface has no defects but those named."}, "known_errors": ["Against 87 measured barriers on flat faces, mostly of metals, r²SCAN+rVV10's median error is 26% (0.08 eV), more often too high than too low, which misses our mark of 20%. Between cases that share an adatom or a substrate and differ by over 0.1 eV, it has the right order in 169 of 186 pairs, with a mean error of 47% of the mean difference. The measurements have errors too, and those of different laboratories sometimes differ severalfold. Only 9 of them aren't on metals (Ge(001), Si(001), TiO2(110), graphene), and there the median error is 31% (0.09 eV), or 26% in PBEsol.", "Against 26 measured adsorption energies of metal atoms, nearly all on metals, r²SCAN+rVV10's median error is 26% (0.53 eV; always guessing the measured median gives 15%), and it binds too strongly in 21. That misses our mark of 10%.", "A harder search from other starts, begun on another potential, was made for 19 random cases of this sort (4 slower ones, on the less symmetric faces above all, had not ended, and may do worse). It changed 1 of 18 barriers by over 0.03 eV (+0.12 eV), and 3 more had a value in only one of the searches. Rearranged structures are only met by chance, and it met one over 0.1 eV below the usual search's lowest in 4 of those cases. In one its lowest site was 0.1 eV (3%) lower.", "Thicker or wider slabs of this sort weren't tried with an adatom."], "meanings": "An adsorption energy is from the clean slab and the free atom, and is negative where the atom binds. A barrier for hopping is the highest saddle on the lowest route that was found from the adatom's lowest site to a copy of it, less that site's energy. A structure counts as rearranged, and not as a site, if an atom of the slab has left its place, or if the adatom lies over 2 Å below where it would touch the slab from above (by covalent radii).", "energies_eV": {"barrier for hopping, in the easiest direction": {"rev-vdW-DF2": 0.968, "PBEsol": 1.009}, "adsorption energy": {"r²SCAN+rVV10": -2.715, "rev-vdW-DF2": -2.654, "PBEsol": -2.886, "HSE06+D3(BJ)": -2.588}}, "not_found": ["r²SCAN+rVV10 has no barrier for hopping in the easiest direction, as it didn't converge on a saddle at the top of the path."], "agreement_between_methods": ["The barrier for hopping spans 0.041 eV among these 2 methods, or 4% of their mean size.", "The adsorption energy spans 0.298 eV among these 4 methods, or 11% of their mean size.", "They agree on the sign of each energy that more than one of them gives."], "rates_per_second": {"about": "At 25, 100, 250 and 400 °C, for crossing one copy of that saddle from the site that its barrier counts from, by transition-state theory with no tunnelling or recrossing. The prefactors haven't been checked against measurements, and an error of 0.1 eV in a barrier changes a rate 49-fold at 25 °C and 5.6-fold at 400 °C.", "hopping, in the easiest direction": {"prefactor": "6.2e12, 7.8e12, 1.1e13, 1.4e13 (assumed to be kT/h, so these rates may be tenfold off or more)", "rev-vdW-DF2": "2.7e-4, 6.6e-1, 5.2e3, 7.9e5", "PBEsol": "5.5e-5, 1.8e-1, 2.1e3, 3.9e5", "fastest_over_slowest": "4.9, 3.6, 2.5, 2"}}, "sites_and_saddles_in_r²SCAN+rVV10": {"lowest site": {"nearest_neighbours_A": "1 O at 1.95, 4 Mg at 2.88", "height_over_the_clean_slab's_outermost_atom_A": 1.91, "most_displaced_atom_of_the_slab": "Mg, by 0.09 Å", "adatom's_Bader_charge_e": -0.4, "adatom's_Hirshfeld_moment_muB": 0.0, "highest_filled_and_lowest_empty_level_at_the_sampled_k_points_from_the_vacuum_eV": {"r²SCAN+rVV10": [-4.99, -2.86], "HSE06+D3(BJ)": [-5.54, -2.35]}, "atoms_around_the_adatom_A": "Pt 0.00 0.00 0.00; O 0.00 0.00 -1.95; Mg -1.53 1.53 -1.90; Mg -1.53 -1.53 -1.90; Mg 1.53 1.53 -1.90; Mg 1.53 -1.53 -1.90; O -2.98 0.00 -1.93; O 0.00 2.98 -1.93; O 0.00 -2.98 -1.93; O 2.98 0.00 -1.93; Mg 0.00 0.00 -4.07"}, "other site 1": {"energy_over_the_lowest_site_eV": 0.859, "nearest_neighbours_A": "2 O at 2.42, 2 Mg at 2.56", "height_over_the_clean_slab's_outermost_atom_A": 1.96, "most_displaced_atom_of_the_slab": "Mg, by 0.12 Å", "adatom's_Bader_charge_e": -0.37, "adatom's_Hirshfeld_moment_muB": 1.58, "cell's_moment_muB": 2.0, "highest_filled_and_lowest_empty_level_at_the_sampled_k_points_from_the_vacuum_eV": {"r²SCAN+rVV10": [-4.67, -3.39]}, "atoms_around_the_adatom_A": "Pt 0.00 0.00 0.00; O 1.48 0.00 -1.91; O -1.48 0.00 -1.91; Mg 0.00 1.60 -2.00; Mg 0.00 -1.60 -2.00; Mg 2.98 1.50 -1.97; Mg -2.98 1.50 -1.97; Mg 2.98 -1.51 -1.97; Mg -2.98 -1.51 -1.97; O 1.50 2.99 -1.98; O -1.50 2.99 -1.98; O 1.50 -3.00 -1.98; O -1.50 -3.00 -1.98"}}, "in_the_other_searches": {"rev-vdW-DF2": {"lowest site": {"nearest_neighbours_A": "1 O at 1.96, 4 Mg at 2.90", "size_of_the_adatom's_moment_muB": 0.0}, "saddle of the easiest hop": {"nearest_neighbours_A": "2 O at 2.46, 2 Mg at 2.57", "size_of_the_adatom's_moment_muB": 0.0}}, "PBEsol": {"lowest site": {"nearest_neighbours_A": "1 O at 1.94, 1 Mg at 2.87, 3 Mg at 2.88", "size_of_the_adatom's_moment_muB": 0.0}, "saddle of the easiest hop": {"nearest_neighbours_A": "2 O at 2.40, 2 Mg at 2.53", "size_of_the_adatom's_moment_muB": 0.0}}}, "clean_surface": {"band_edges_on_a_Γ_centred_2x2_mesh_from_the_vacuum_eV": {"r²SCAN+rVV10": [-5.46, -1.36], "HSE06+D3(BJ)": [-6.11, -1.22]}, "the_same_at_the_k_points_of_the_adatom's_runs,_which_can_miss_the_edges": {"r²SCAN+rVV10": [-5.54, -1.15], "HSE06+D3(BJ)": [-6.19, -1.01]}}, "free_atom": {"moment_muB": {"r²SCAN+rVV10": 2.0, "rev-vdW-DF2": 2.0, "PBEsol": 2.0, "HSE06+D3(BJ)": 2.0}, "has_fractional_occupations_in": ["rev-vdW-DF2", "PBEsol"]}, "run_times": ["r²SCAN+rVV10 relaxation of a clean slab (96 atoms): 101 s on 16 vCPUs (AMD EPYC).", "search for sites and paths on the learned potential PET-MAD-S v1.6.0 (97 atoms): 80 s on 8 vCPUs (AMD EPYC).", "r²SCAN+rVV10 single points that steer the search in the DFT code, 3 runs (97 atoms): 254 to 417 s each on 16 vCPUs (Intel Xeon).", "search for sites and paths on the learned potential PET-OMat-S v1.0.0, corrected to the DFT points so far, 11 runs (97 atoms): 62 to 320 s each on 8 vCPUs (AMD EPYC).", "r²SCAN+rVV10 points that settle a minimum, and its search for lower states, in the DFT code, 2 runs (97 atoms): 363 to 526 s each on 16 vCPUs (AMD EPYC, Intel Xeon).", "r²SCAN+rVV10 points that settle a saddle, and its search for lower states, in the DFT code, 5 runs (97 atoms): 462 to 9,268 s each on 16 vCPUs (AMD EPYC, Intel Xeon).", "r²SCAN+rVV10 single point of a clean slab, with the search for lower states, in the DFT code (96 atoms): 78 s on 16 vCPUs (AMD EPYC).", "r²SCAN+rVV10 states of a free atom in the DFT code (1 atoms): 323 s on 8 vCPUs (AMD EPYC).", "r²SCAN+rVV10 single point of a clean slab, for its band edges, in the DFT code (96 atoms): 11 s on one H200.", "rev-vdW-DF2 relaxation of a clean slab, 2 runs (96 atoms): 23 to 86 s each on 16 vCPUs (AMD EPYC).", "rev-vdW-DF2 single point of a clean slab, with the search for lower states, in the DFT code (96 atoms): 56 s on 16 vCPUs (AMD EPYC).", "rev-vdW-DF2 states of a free atom in the DFT code (1 atoms): 52 s on 8 vCPUs (AMD EPYC).", "rev-vdW-DF2 points that settle a minimum, and its search for lower states, in the DFT code (97 atoms): 187 s on 16 vCPUs (AMD EPYC).", "rev-vdW-DF2 single points that steer the search in the DFT code, 2 runs (97 atoms): 332 to 422 s each on 16 vCPUs (Intel Xeon).", "rev-vdW-DF2 points that settle a saddle, and its search for lower states, in the DFT code (97 atoms): 615 s on 16 vCPUs (Intel Xeon).", "PBEsol relaxation of a clean slab, 2 runs (96 atoms): 11 to 59 s each on 16 vCPUs (AMD EPYC).", "PBEsol single point of a clean slab, with the search for lower states, in the DFT code (96 atoms): 64 s on 16 vCPUs (AMD EPYC).", "PBEsol states of a free atom in the DFT code (1 atoms): 22 s on 8 vCPUs (AMD EPYC).", "PBEsol points that settle a minimum, and its search for lower states, in the DFT code (97 atoms): 168 s on 16 vCPUs (AMD EPYC).", "PBEsol single points that steer the search in the DFT code, 2 runs (97 atoms): 260 to 267 s each on 16 vCPUs (AMD EPYC 9755).", "PBEsol points that settle a saddle, and its search for lower states, in the DFT code (97 atoms): 374 s on 16 vCPUs (AMD EPYC).", "HSE06+D3(BJ) single point of a clean slab, with the search for lower states, in the DFT code (96 atoms): 37 s on one H200.", "HSE06+D3(BJ) states of a free atom in the DFT code (1 atoms): 70 s on 8 vCPUs (AMD EPYC).", "HSE06+D3(BJ) single point of a clean slab, for its band edges, in the DFT code (96 atoms): 11 s on one H200.", "HSE06+D3(BJ) single points, with the search for lower states, in the DFT code (97 atoms): 47 s on one H100."]}